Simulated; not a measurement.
{"formula": "Cu2CdGeTe2S2", "space_group": "C2", "property": "point defect", "of": {"defect": "Ge vacancy"}, "method": {"name": "r²SCAN supercell at one k-point, searched from several starting structures in PBEsol, corrected for its size, and set against HSE06's band edges", "program": "VASP 6.6.1, with our DFT code for the band edges and the permittivity, and pydefect 0.10.1 for the correction"}, "notes": ["Charges from +2 to −4 were calculated, in a supercell of 48 atoms whose images lie 10.8 Å apart. There, at one mean-value k-point, away from Γ, VASP relaxed 44 defect structures with PBEsol, and then, with r²SCAN, the best at each charge that the defect held. A relaxation stops, often at its first step in the second functional, once it is predicted to gain under 4 meV more in the first or 8 meV in the second, and that gain is counted. One that runs out of steps may have up to 50 meV left. The size correction (after Kumagai and Oba) uses a static permittivity of 12.1 to 13.6 by axis, from our DFT code's perturbation theory with r²SCAN. That functional gives this crystal a direct gap of only 0.41 eV, so the permittivity is a rough one, from a coarse k-mesh that avoids the points of high symmetry.", "At a charge of −2 or above, the vacancy's holes can bond the anions around it in many ways. So further starting structures brought those anions together, or moved one towards the empty site. The most promising new structures, if any, were also relaxed in r²SCAN, and count where it finds them clearly lower. A still lower one isn't ruled out.", "The remaining notes are on the crystal's structure and ground state.", "r²SCAN puts Cu's and Ag's filled d levels too high, so such a compound's gap is typically 0.6 to 1.1 eV too narrow, and can close."], "caution": "Some of these results are doubtful; see the notes after them.", "structure": {"cell": {"a": 12.505, "b": 5.831, "c": 5.839, "beta": 116.08}, "sites": [["Cu", "4c", 0.2502, 0, 0.3031], ["Cd", "2a", 0, 0.479, 0], ["Ge", "2b", 0, 0.0397, 0.5], ["Te", "4c", 0.142, 0.7794, 0.8721], ["S", "4c", 0.1306, 0.2427, 0.3984]], "relaxed_in": "r²SCAN", "starting_structure": "a calculated one from the Open Quantum Materials Database"}, "values": {"host_band_gap_eV": 1.04, "stable_charges": null, "transition_levels": [{"charges": "+2/+1", "above_valence_band_eV": 0.42, "below_conduction_band_eV": 0.63}, {"charges": "+1/0", "above_valence_band_eV": null, "below_conduction_band_eV": null}, {"charges": "0/-2", "above_valence_band_eV": null, "below_conduction_band_eV": null}], "formation_energy_with_fermi_level_at_valence_band_top_eV": {"+2": 1.65, "+1": 2.07, "0": null, "-1": 3.14, "-2": 3.66, "-3": 4.94, "-4": 6.49}, "formation_energy_with_fermi_level_in_mid_gap_eV": null, "growth_for_these_energies": {"favours_the_defect": "most", "chemical_potentials_from_elements_at_0_K_eV": {"Ge": -0.11}, "in_equilibrium_with": ["the phases into which the crystal would decompose, in its place", "solid GeTe from Alexandria", "solid Ge₄Te₉ (structure by analogy)"]}, "opposite_growth": {"chemical_potentials_from_elements_at_0_K_eV": {"Ge": 0.0}, "in_equilibrium_with": ["the phases into which the crystal would decompose, in its place", "elemental Ge"], "adds_to_formation_energy_eV": 0.11}, "unpaired_electrons": {"+2": 0, "+1": 1, "0": 0, "-2": 0}}, "ground_state": {"method": "r²SCAN", "program": "our DFT code", "energy_above_hull_meV_per_atom": 41, "magnetic_order": "none"}, "notes_on_the_results": {"notes": ["Aligned by the mean electrostatic potential, HSE06's valence-band top lies 0.51 eV below r²SCAN's, and its conduction-band bottom 0.12 eV above r²SCAN's, whose gap is 0.41 eV with the supercell's settings. These values leave out spin–orbit coupling, which narrows the ground state's gap by 0.05 eV. Unless it is said below, a deep level stays put while those edges move, so its depth changes by that edge's shift.", "At a charge of −2, its 2 nearest S (at first 2.30 Å away) move about 0.05 Å outwards, and its 2 nearest Te (at first 2.61 Å away) move about 0.6 Å inwards, and two Te have formed a bond of 2.84 Å. At a charge of +1, with one unpaired electron and 60% of the atoms' spin on one Te and two S, one Te atom nearby moves 2.6 Å, into the empty site, and then has 2 S at 2.60 Å and 1 Te at 2.81 Å. At a charge of +2, one Te atom nearby moves 2.4 Å, into the empty site, and then has 2 S at 2.51 Å and 1 Te at 2.81 Å.", "At a charge of 0 it or the atoms near it can rearrange, but the best such structure that was found misses being stable by 0.15 eV where it comes nearest: one Te atom nearby moves 1.6 Å towards the site, and then has 2 S at 2.62 to 3.15 Å, 1 Te at 2.83 Å and 1 Cd at 2.99 Å.", "These energies put the crystal 41 meV per atom above its competing phases of other formulas, so it is taken as level with them, which narrows the chemical potentials' range or fixes them.", "The following capture's numbers are only for information, and aren't settled, since its level may in truth be shallow. At a charge of −2 the defect can capture a hole from the valence-band top, which frees 0.53 eV. The atoms then move, by 1.7 amu^½ Å in mass-weighted distance, and give 0.06 eV to phonons, so the emission peaks at 0.47 eV. Of that relaxation, 0.03 eV is the correction for the cell's size, mostly for the ions' polarisation beyond it. The motion and its forces are only those within the cell. They relax too little within the cell for the phonons' energy to be told from noise, but by a classical estimate the band is 0.13 eV wide at half its height at 300 K. As it came, that energy is 19 meV, for a Huang–Rhys factor of 3.1, which is only for information. The two states' parabolas cross 0.96 eV up, which is the classical barrier to capture without light. Any error in HSE06's gap passes into these energies. This capture is at the level (−1/−2), 0.53 eV above the valence-band top and 0.52 eV below the conduction-band bottom. That isn't among the levels above, since the state at a charge of −1 misses being stable by 0.01 eV where it comes nearest. In that state, with one unpaired electron and 60% of the atoms' spin on two S and four Cu, its 2 nearest S (at first 2.30 Å away) move about 0.1 Å outwards, and its 2 nearest Te (at first 2.61 Å away) move about 0.6 Å inwards, and two Te have formed a bond of 2.83 Å.", "The closed shell at a charge of 0 came out unstable beside a stable open one, from whose structure it wasn't started. So a lower form or spin of it may have been missed, and its energy and levels aren't settled. That charge may be the lowest in mid-gap, so the energy there isn't settled.", "These numbers aren't settled, and are only for information. The charges that came out stable are +2, +1 and −2. With the Fermi level at the valence-band top, the formation energy came out at 2.75 eV at a charge of 0. Counted from the valence-band top, the runs put the level (+1/−2) at 0.53 eV. In mid-gap the formation energy came out at 2.59 eV.", "The size correction reaches 2.9 eV, so the energy at a charge of −3 and −4 is less sure. The level (+2/+1) lies inside r²SCAN's own valence band, and would leave the gap if it moved with that edge to HSE06's. At a charge of +1 and +2 it has in effect become Te on Ge's site beside a vacancy of Te. No barrier to that change was calculated, so a plain vacancy may persist, with other levels. Only the nearest neighbours are listed, so longer bonds may be left out."], "on_the_method": {"known_error": "This sort of defect wasn't checked systematically, but donors' levels deeper than 0.1 eV were 0.4 eV from measured ones on average, and anion vacancies' 0.6 eV; formation energies were 0.5 eV off for Schottky and Frenkel pairs, nearly all in halides, and a like calculation of neutral oxygen vacancies was 0.8 eV off."}}, "run_times": {"this_property": ["Our DFT code, r²SCAN single point (8 atoms, 48 k-points): 9 s on 4 vCPUs (AMD EPYC).", "Our DFT code, HSE06 single point with band energies (8 atoms, 75 k-points, bands at 1 k-point): 76 s on 16 vCPUs (AMD EPYC).", "Our DFT code, r²SCAN single point with band energies (8 atoms, 5×5×5 k-mesh, bands at 4 k-points): 16 s on 4 vCPUs (AMD EPYC).", "Our DFT code, r²SCAN DFPT permittivity and Born charges with their ground state (8 atoms, 48 k-points): 2.9 min on 16 vCPUs (AMD EPYC).", "Our DFT code, r²SCAN DFPT Γ-point phonons with their ground state (8 atoms, 48 k-points): 14 min on 16 vCPUs (AMD EPYC).", "pydefect, finite-size charge corrections, 45 runs: 2 to 6 s each on 4 vCPUs, summing to 2.0 min.", "Its runs, timed or not, include those on the perfect crystal, and any on an element, but not those behind its hull of competing phases."]}}